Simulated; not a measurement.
{"formula": "EuPSe3", "space_group": "P2_1/c", "property": "electronic permittivity and Born charges", "method": {"name": "HSE06 perturbation theory, with the ions held, on the structure from r²SCAN+rVV10, in its magnetic order", "program": "dft", "known_error": "In our tests of HSE06 on 15 magnetic insulators, beside four in which it gave no value or didn't finish, the electronic permittivity was typically 6% from the measured one, and no crystal's mean error was much over 10%, except in two compounds of Eu, whose values were 20 and 51% too high."}, "notes": ["The indices and the reflectance, at normal incidence, hold well below the gap and above the vibrations, and the polarisability is by Clausius and Mossotti's relation. A single permittivity is a mean over directions, and the single index and the reflectance follow from the mean electronic permittivity. The principal indices are listed lowest first, and the birefringence is their spread.", "Tensors have x along a and y in the plane of a and b, and a Born tensor is that of the atom at its site's listed position, with a row for each direction of the field. An element's sites are numbered in the structure's order.", "The structure's stability wasn't tested in HSE06.", "The remaining notes are on the crystal's structure and ground state.", "r²SCAN can make the volume of a compound of divalent Eu 5% too small.", "r²SCAN puts europium's filled 4f states too high, so the real gap may be much wider than r²SCAN's.", "r²SCAN+rVV10 can choose the wrong magnetic order, or give one to a crystal that really has none."], "caution": "Some of these results are doubtful; see the notes after them.", "values": {"electronic_permittivity": 6.26, "refractive_index": 2.5, "principal_refractive_indices": [2.485, 2.493, 2.528], "birefringence": 0.043, "reflectance_below_the_gap": 0.184, "electronic_polarisability_Å3_per_formula_unit": 19.6, "electronic_permittivity_tensor": [[6.23, 0, -0.05], [0, 6.18, 0], [-0.05, 0, 6.38]], "born_charges_e": [{"site": "Eu", "mean": 2.49, "tensor": [[2.56, 0.02, -0.1], [0.23, 2.44, -0.17], [0.05, -0.5, 2.48]]}, {"site": "P", "mean": 1.7, "tensor": [[1.85, -0.35, -0.25], [-0.39, 1.58, -0.41], [-0.08, -0.29, 1.68]]}, {"site": "Se1", "mean": -1.39, "tensor": [[-1.34, 0.39, 0.31], [0.33, -1.7, -0.12], [0.19, -0.08, -1.12]]}, {"site": "Se2", "mean": -1.39, "tensor": [[-1.61, 0.12, 0.09], [0.02, -1.1, -0.08], [-0.02, -0.31, -1.46]]}, {"site": "Se3", "mean": -1.42, "tensor": [[-1.47, 0.08, -0.04], [0.14, -1.21, -0.08], [-0.15, -0.29, -1.58]]}]}, "structure": {"cell": {"a": 6.888, "b": 7.744, "c": 11.709, "beta": 124.41}, "sites": [["Eu", "4e", 0.2101, 0.1127, 0.2509], ["P", "4e", 0.1273, 0.6057, 0.0642], ["Se", "4e", 0.1036, 0.1928, 0.9438], ["Se", "4e", 0.2824, 0.6973, 0.9546], ["Se", "4e", 0.378, 0.0075, 0.7679]], "relaxed_in": "r²SCAN+rVV10", "starting_structure": "a measured one from the Crystallography Open Database"}, "ground_state": {"method": "r²SCAN+rVV10", "program": "dft", "energy_above_hull_meV_per_atom": 0, "magnetic_order": "ferromagnetic", "kind_of_order_is_decided_in_this_method": false}, "notes_on_the_results": {"notes": ["Where the gap without exact exchange is narrow or closed, as it is here, HSE06's electronic permittivity can be far off.", "The remaining notes are on the crystal's structure and ground state.", "The magnetic order is undecided, since the lowest states are too close to rank with confidence."]}, "run_times": {"this_property": ["HSE06 single point (20 atoms, 24 k-points, spin-polarised): 2.1 min on 16 vCPUs (Intel Xeon).", "HSE06 DFPT permittivity and Born charges with their ground state (20 atoms, 24 k-points, further k-points of its own for the field's response, spin-polarised): 37 min on 32 vCPUs (Intel Xeon).", "Together these used 20 vCPU-hours."]}}